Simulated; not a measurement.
{"formula": "Cs2NaSc3F12", "space_group": "R-3m", "property": "band gap", "method": {"name": "HSE06, without phonons or spin–orbit coupling, but for the values that name the coupling", "program": "dft"}, "notes": ["Coordinates of k are in the reciprocal axes of the conventional cell."], "values": {"band_gap_eV": 8.65, "gap_type": "indirect", "valence_top_at": "zone-boundary point k = (0, 0.5, 1)", "conduction_bottom_at": "Γ", "least_direct_gap_eV": 8.69, "least_direct_gap_at": "Γ", "band_gap_with_spin_orbit_eV": 8.65}, "structure": {"cell": {"a": 7.749, "c": 18.716}, "sites": [["Cs", "6c", 0, 0, 0.368], ["Na", "3a", 0, 0, 0], ["Sc", "9d", 0.5, 0, 0.5], ["F", "18h", 0.1264, 0.8736, 0.1789], ["F", "18h", 0.1479, 0.8521, 0.9374]], "relaxed_in": "r²SCAN", "starting_structure": "a calculated one from the Alexandria database"}, "ground_state": {"method": "r²SCAN", "program": "dft", "energy_above_hull_meV_per_atom": 22, "band_gap_eV": 7.04, "magnetic_order": "none"}, "notes_on_the_results": {"notes": ["Spin–orbit coupling doesn't change the gap in r²SCAN on this structure, and so is taken not to change HSE06's."], "on_the_method": {"known_error": "In our tests on 19 halides to which it gave over 6 eV, HSE06 was 2 eV narrower than the measured gap on average."}}, "run_times": {"this_property": ["HSE06 single point with band energies (18 atoms, 16 k-points, bands at 2 k-points): 18 s on 16 vCPUs (Intel Xeon).", "r²SCAN+SOC single point with band energies (18 atoms, 3×3×3 k-mesh, with a search for the band edges over many further k-points): 14 s on 16 vCPUs (Intel Xeon).", "Together these used 8.5 vCPU-minutes.", "Of these, the runs added for a study of the band edges with spin–orbit coupling (methods run: r²SCAN+SOC) used 3.7 vCPU-minutes.", "A calculation may also rest on runs that weren't added for it."]}}